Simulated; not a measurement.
{"formula": "Na3Sn2Cl7", "space_group": "Cmc2_1", "property": "electric field gradients and quadrupole couplings", "method": {"name": "r²SCAN+rVV10", "program": "dft", "known_error": "In our tests on 74 crystals, 83 quadrupole couplings of various elements lay typically 10% from the measured ones, and within 25% four times in five, though small ones can be far off."}, "notes": ["The gradients are for atoms at rest. Vzz is the tensor's principal value of largest size. A coupling is the size of eQVzz/h, for the isotope's tabulated quadrupole moment Q (Stone, IAEA, INDC(NDS)-0833, 2021). A site's number counts its element's sites in the structure's order.", "Spin–orbit coupling is left out, which can move the gradients at and beside Sn. In our tests it moved some heavy elements' by next to nothing, and Bi's in Bi₂Se₃ by over half.", "The remaining notes are on the crystal's structure and ground state.", "The gap of a halide in r²SCAN+rVV10 is typically 25 to 35% too narrow, by our tests."], "caution": "Some of these results are doubtful; see the notes after them.", "values": {"sites": {"Na1": {"Vzz_1e21_V_per_m2": -1.08, "asymmetry": 0.1, "isotope": "23Na", "quadrupole_coupling_size_MHz": 2.71, "highest_NQR_line_MHz": 1.36}, "Na2": {"Vzz_1e21_V_per_m2": 0.69, "asymmetry": 0.18, "isotope": "23Na", "quadrupole_coupling_size_MHz": 1.73, "highest_NQR_line_MHz": 0.868}, "Sn": {"Vzz_1e21_V_per_m2": -6.8, "asymmetry": 0.23}, "Cl1": {"Vzz_1e21_V_per_m2": -1.49, "asymmetry": 0.88, "Vzz_axis": "at 52° to its shortest bond (to Na)", "isotope": "35Cl", "quadrupole_coupling_size_MHz": 2.95, "highest_NQR_line_MHz": 1.65}, "Cl2": {"Vzz_1e21_V_per_m2": 8.74, "asymmetry": 0.27, "Vzz_axis": "towards a neighbouring Sn", "isotope": "35Cl", "quadrupole_coupling_size_MHz": 17.3, "highest_NQR_line_MHz": 8.74}, "Cl3": {"Vzz_1e21_V_per_m2": 7.34, "asymmetry": 0.24, "Vzz_axis": "towards a neighbouring Sn", "isotope": "35Cl", "quadrupole_coupling_size_MHz": 14.5, "highest_NQR_line_MHz": 7.32}, "Cl4": {"Vzz_1e21_V_per_m2": 7.61, "asymmetry": 0.25, "Vzz_axis": "towards a neighbouring Sn", "isotope": "35Cl", "quadrupole_coupling_size_MHz": 15.0, "highest_NQR_line_MHz": 7.6}}}, "structure": {"cell": {"a": 23.43, "b": 6.978, "c": 7.549}, "sites": [["Na", "4a", 0, 0.2889, 0], ["Na", "8b", 0.2, 0.2637, 0.1293], ["Sn", "8b", 0.1005, 0.2178, 0.5438], ["Cl", "4a", 0, 0.0258, 0.7421], ["Cl", "8b", 0.0767, 0.4655, 0.2223], ["Cl", "8b", 0.1596, 0.0738, 0.8117], ["Cl", "8b", 0.2016, 0.3836, 0.4786]], "relaxed_in": "r²SCAN+rVV10", "starting_structure": "a calculated one from the Alexandria database"}, "ground_state": {"method": "r²SCAN+rVV10", "program": "dft", "energy_above_hull_meV_per_atom": 43, "magnetic_order": "none"}, "notes_on_the_results": {"notes": ["By Löwdin's projections, Cl2's p orbital along the axis of Vzz holds 1.71 electrons, and the two across it 1.92 each on average; Cl3's p orbital along the axis of Vzz holds 1.73 electrons, and the two across it 1.90 each on average; Cl4's p orbital along the axis of Vzz holds 1.75 electrons, and the two across it 1.93 each on average. These counts move charge from anions to cations, so they compare only between sites with like neighbours, and to about 0.03 electron. In our tests such counts followed large changes of a gradient, but not always those of about 10%.", "Where the asymmetry is near 1, Vzz's sign and axis say little.", "The remaining notes are on the crystal's structure and ground state.", "The crystal's relaxation moved far from the starting structure."]}, "run_times": {"this_property": ["r²SCAN+rVV10 single point with electric field gradients (24 atoms, 72 k-points): 28 s on 16 vCPUs (Intel Xeon).", "r²SCAN+rVV10 single point (24 atoms, 72 k-points): 16 s on 16 vCPUs (AMD EPYC).", "Together these used 12 vCPU-minutes."]}}